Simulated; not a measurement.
{"property": "capture of carriers at a defect's level", "host": "Hf₀.₅Zr₀.₅O₂ in hafnia's polar orthorhombic form, with Hf and Zr in alternate (001) planes", "formula": "HfZrO4", "space_group": "Pc", "defect": "Ta on a site of Hf next to Y on a site of Hf", "symbol": "Ta_Hf–Y_Hf", "level": "(+1/0)", "series": ["Capture at the levels of Ta_Hf–Y_Hf in Hf₀.₅Zr₀.₅O₂ in hafnia's polar orthorhombic form, with Hf and Zr in alternate (001) planes", "Capture at the (+1/0) level of Ta_Hf in Hf₀.₅Zr₀.₅O₂ in hafnia's polar orthorhombic form, with Hf and Zr in alternate (001) planes, alone and with a neighbouring defect", "Capture at the (+1/0) level of Y_Hf in Hf₀.₅Zr₀.₅O₂ in hafnia's polar orthorhombic form, with Hf and Zr in alternate (001) planes, alone and with a neighbouring defect"], "method": "Every value is calculated by DFT, and not measured, in our plane-wave PAW DFT code. Each is under its method's name: the screened hybrid HSE06; DD-r²SCAN, which is r²SCAN with a share of 1/ε∞ = 0.205 of unscreened exact exchange; the middle-range hybrid HISS; or plain r²SCAN, whose gap is too narrow. The cell has 144 sites, on r²SCAN's lattice, with one mean-value k-point and smooth cutoffs centred on 510 eV (HSE06 and HISS) and 540 eV (DD-r²SCAN and r²SCAN). Each charge's start came from a search of many sites, shapes and spins in r²SCAN and HSE06, on an earlier build. HSE06 relaxed those starts. To find two states that a downhill path joins, one charge's structure is then given the other charge and relaxed. Each method relaxed both states at those spins, and followed each along the line through the minima, with closed shells kept unpolarised. Lower electronic states were searched for at both minima's structures, and not at the other points. The points take a looser SCF tolerance than the default, which moved a test's energy by under 0.2 meV. Where the carrier leaves its orbital on the defect, the difference of the two curves is extended as a straight line. Levels have Kumagai and Oba's correction (Phys. Rev. B 89, 195205), and count from that method's own band edges. The ions beyond the cell are added, as a second vibration that a point charge displaces, to the relaxation energies, Huang–Rhys factors, light, barriers and cross-sections. Cross-sections follow Alkauskas, Yan and Van de Walle (Phys. Rev. B 90, 075202), on each method's anharmonic curves. All take HSE06's electron–phonon coupling with the bands within 26 meV of the edge, uncorrected for the cell's charge, and a point charge's Sommerfeld factor at HSE06's harmonic mean mass. That analysis is by our own code. There is no spin–orbit coupling, dispersion term, vibrational entropy or narrowing of the gap by vibrations.", "lab_check": {"result": "This kind missed most of the marks that were set before it was compared with measurements. Only its levels passed. The figures are HSE06's, mostly for Si, Ge and GaN, and no gate oxide or silicon nitride was checked.", "levels": "Passed in HSE06 and DD-r²SCAN, and missed in the other two. 55 of 57 were found, and missed by 0.13 eV on average (10% of the gap), and by up to 0.67. DD-r²SCAN's missed by 0.13, HISS's by 0.18 and r²SCAN's by 0.28. Differences within a host missed by 0.14 eV, which is 90% of their mean size, though those over 0.2 eV had the right sign in 93% of pairs. The only three in oxides (Ga₂O₃ and ZnO) were all about 0.4 eV too shallow (34 to 71% of their depth). HSE06's gaps of GaN and AlN are 8% too narrow, and the other hybrids' 5 to 16% too wide. Oxides' gaps may be further off.", "relaxation_energies": "Missed. 20 were too large by 0.17 eV on average (53% of the measured mean), as an offset and not a factor, and the other hybrids' were larger still. In GaN about 0.07 eV of that comes from how the measured ones are defined. Changes within a host were good to 28%, and those over 0.1 eV had the right sign in 96% of pairs. Ten phonon energies were 37% too low, largely as they leave out the ions beyond the cell.", "light": "Missed. All 16 energies were too low, by 0.45 eV on average (17%; DD-r²SCAN's missed by 12% and HISS's by 11%) and by up to 1.3 in ZnO, though changes over 0.2 eV within a host all had the right sign. Ten widths in GaN were within 11% on average, but their order was unreliable.", "cross_sections": "Missed badly. 30 of 44 got a value. The 16 that release under three times their relaxation energy were off by a median factor of 10, and by up to 10⁵. The other 14 were off by a median factor of about 6,000, and by up to 10¹⁰ or more, nearly all too low, as were all 7 at attractive centres.", "barriers": "Missed. The cross-sections' own had a value for only 11, which missed by 0.02 eV on average, or as much as their size. Of the 16 classical barriers on the curves, 8 were under 0.1 eV, and the rest were 0.12 to 2.3 eV. So a high barrier or a small cross-section here doesn't show that the real capture is slow."}, "known_error": "A random sample, of 69 levels of 25 defects, was repeated in HSE06 in a cell about twice as large, at one k-point. In gaps over 2 eV the levels moved by 0.3% of the gap on average, the relaxation energies by 1.5% of their mean and the barriers by 5% of theirs. In narrower gaps those were 1.3%, 7% and 27%, the last mostly in a few cases. Cross-sections typically moved under twofold, but at worst by over 10⁵ (in Ge). By the later, fuller set of those repeats, about one in nine distances between the minima, and one in seven Huang–Rhys factors, moved by 10% or more. Searching 26 crossings in all coordinates changed their barriers by about 20% of their mean, and lowered 5 by over 0.1 eV. In a small cell, VASP's HSE06 repeated 172 sums of the two relaxation energies to 0.3% of their mean in the wider gaps, and to 0.5% in the narrower. In one more it ended in another electronic state, and was 55% higher. A barrier that rests on an extended curve is rough. Searching 61 defects again, with three times the random moves, found a lower state at 7 of their 183 stable charges (4%).", "definitions": "Q is the mass-weighted distance along the straight line from the higher charge's minimum (x = 0) to the lower's (x = 1). A charge's relaxation energy is its energy at the other's structure above its own minimum. Its phonon energy is from the cell's curvature along Q about that minimum, and its Huang–Rhys factor counts the phonons in its relaxation. A barrier on the curves is the least classical energy at which the two states meet, with the carrier at its band's edge. Tunnelling or a crossing off the line can make a real activation energy far lower, and a repulsive centre's field adds to it. Marcus's is (released − λ)²/4λ, for the mean relaxation energy λ, where the two are within twofold. A capture is inverted if it releases more than the final charge's relaxation energy. Light's energies are vertical ones, between the level and that band's edge. They're given where they lie in the gap and both charges keep the carrier on the defect, and don't show that it glows. A width is at half height, for a Gaussian. It takes one vibration along the line for all those in the cell, and so is narrower than they would give wherever soft and stiff ones both take part. A cross-section is for direct capture by many phonons alone, into one final structure, and is the coefficient over √(3kT/m), with the density-of-states mass. It leaves out capture through excited or hydrogen-like states, other vibrations, Auger capture and light, so a real one can be far larger. The carrier is taken to be in its band, though many oxides trap holes by themselves. A host's atom between the sites, with an empty site beside it, has sometimes just swung aside by about 1 Å, with its bonds whole. A small v is a vacancy.", "notes_with_values_in_HSE06_unless_they_name_another_method": ["In this host HSE06 traps a hole with no defect, about 0.35 eV from its band's edge. So a defect binds one only by as much as its level is deeper than that.", "Some of these results are doubtful; see the notes after them."], "band_gap_eV": {"HSE06": 5.62, "DD-r²SCAN": 6.33, "HISS": 6.49, "r²SCAN": 4.47}, "level_above_valence_band_eV": {"HSE06": 0.47, "DD-r²SCAN": 0.83, "HISS": 0.9, "r²SCAN": -0.09}, "distance_between_the_minima_u½Å": {"HSE06": 3.09, "DD-r²SCAN": 3.24, "HISS": 3.4, "r²SCAN": 2.48}, "longest_move_of_an_atom_Å": {"HSE06": 0.2, "DD-r²SCAN": 0.18, "HISS": 0.16, "r²SCAN": 0.13}, "part_of_each_relaxation_energy_from_ions_beyond_the_cell_eV": 0.29, "states": [{"charge": 1, "net_spin_μB": 1, "structure_in_HSE06": "One Ta lies on a 7-fold site of Hf, with 7 O at 1.93 to 2.20 Å. One Y lies on a 7-fold site of Hf, with 7 O at 2.15 to 2.42 Å. Those two atoms are 3.54 Å apart.", "relaxation_is_a_rough_one_from_an_extended_curve_in": "HSE06, DD-r²SCAN and r²SCAN", "relaxation_energy_eV": {"HSE06": 1.11, "DD-r²SCAN": 1.19, "HISS": 1.22, "r²SCAN": 0.76}, "phonon_energy_meV": {"HSE06": 27, "DD-r²SCAN": 27, "HISS": 28, "r²SCAN": 21}, "Huang_Rhys_factor": {"HSE06": 34.0, "DD-r²SCAN": 37.0, "HISS": 38.0, "r²SCAN": 26.0}}, {"charge": 0, "net_spin_μB": 0, "structure_in_HSE06": "One Ta lies on a 7-fold site of Hf, with 7 O at 1.94 to 2.20 Å. One Y lies on a 7-fold site of Hf, with 7 O at 2.16 to 2.37 Å. Those two atoms are 3.56 Å apart.", "relaxation_energy_eV": {"HSE06": 1.39, "DD-r²SCAN": 1.37, "HISS": 1.44, "r²SCAN": 0.94}, "phonon_energy_meV": {"HSE06": 31, "DD-r²SCAN": 30, "HISS": 30, "r²SCAN": 30}, "Huang_Rhys_factor": {"HSE06": 39.0, "DD-r²SCAN": 40.0, "HISS": 42.0, "r²SCAN": 25.0}}], "electron_capture": {"reaction": "Ta_Hf–Y_Hf(+1) + e⁻ → Ta_Hf–Y_Hf(0)", "centre": "attractive", "energy_released_eV": {"HSE06": 5.15, "DD-r²SCAN": 5.5, "HISS": 5.6, "r²SCAN": 4.56}, "barrier_rests_on_an_extended_curve_in": "HSE06 and r²SCAN", "barrier_on_the_curves_eV": {"DD-r²SCAN": "over 2.5", "HISS": "over 2.5"}, "Marcus's_barrier_eV": {"HSE06": "over 2.5", "DD-r²SCAN": "over 2.5", "HISS": "over 2.5", "r²SCAN": "over 2.5"}, "emitted_light_eV": {"HSE06": 3.76, "DD-r²SCAN": 4.14, "HISS": 4.16, "r²SCAN": 3.62}, "its_width_at_0_K_eV": {"HSE06": 0.6, "DD-r²SCAN": 0.56, "HISS": 0.56, "r²SCAN": 0.53}, "doubts_on_the_cross_section": "In HSE06 the capture releases over three times its relaxation energy, where one vibration gives far too little, and other routes usually take over. An attractive centre often captures much faster through its hydrogen-like states.", "direct_multiphonon_cross_section_at_300_K_cm²": {"HSE06": "under 1e-24", "DD-r²SCAN": "under 1e-24", "HISS": "under 1e-24", "r²SCAN": "under 1e-24"}, "in_HSE06": {"coupling_eV_per_u½Å": 0.015, "coupling_taken_at": "Ta_Hf–Y_Hf(+1)", "Sommerfeld_factor_at_300_K": 9.2}}, "hole_capture": {"reaction": "Ta_Hf–Y_Hf(0) + h⁺ → Ta_Hf–Y_Hf(+1)", "centre": "neutral", "energy_released_eV": {"HSE06": 0.47, "DD-r²SCAN": 0.83, "HISS": 0.9, "r²SCAN": -0.09}, "barrier_rests_on_an_extended_curve_in": "HSE06, DD-r²SCAN, HISS and r²SCAN", "barrier_on_the_curves_eV": {"DD-r²SCAN": 0.03, "HISS": 0.03}, "Marcus's_barrier_eV": {"HSE06": 0.12, "DD-r²SCAN": 0.04, "HISS": 0.04, "r²SCAN": 0.26}, "absorbed_light_that_frees_the_carrier_eV": {"HSE06": 1.86, "DD-r²SCAN": 2.19, "HISS": 2.34, "r²SCAN": 0.85}, "doubts_on_the_cross_section": "A value over 1.7e-14 cm² passes what s-wave scattering allows at 300 K, so it only shows that the capture is very fast.", "direct_multiphonon_cross_section_at_300_K_cm²": {"HSE06": 1.3e-15, "DD-r²SCAN": 2.1e-14, "HISS": 1.8e-14, "r²SCAN": 2.1e-18}, "its_range_among_the_hybrids_in_decades": 1.2, "in_HSE06": {"coupling_eV_per_u½Å": 0.044, "coupling_taken_at": "Ta_Hf–Y_Hf(+1)", "Sommerfeld_factor_at_300_K": 1.0, "coefficient_at_300_K_cm³_per_s": 9.8e-09, "cross_section_cm²": {"150 K": 4.7e-16, "450 K": 2.3e-15}, "its_activation_energy_near_300_K_eV": 0.04}}, "agreement_between_methods": {"the_level_lies": {"in the gap's lower half": "HSE06, DD-r²SCAN and HISS", "outside the gap": "r²SCAN"}, "the_lower_barrier_on_the_curves_is": {"the hole's": "HSE06, DD-r²SCAN, HISS and r²SCAN"}, "the_electron's_capture_is": {"inverted": "HSE06, DD-r²SCAN, HISS and r²SCAN"}, "the_hole's_capture_is": {"not inverted": "HSE06, DD-r²SCAN, HISS and r²SCAN"}, "range_of_λ_among_the_hybrids_as_percent_of_its_mean": 6}, "atoms_in_HSE06": {"orbital_that_takes_the_carrier": "By Löwdin's projections at x = 0.5 and one k-point, which can make like atoms differ, it has 43% on O15 (mostly p), 31% on O12 (mostly p) and 6% on O16 (mostly p), and 13% on the half of the atoms that is furthest from the defect.", "bonds_and_near_distances_that_change_most_Å_from_+1_to_0": ["O12–O15 2.33 → 2.68", "O12–Y1 2.425 → 2.260", "Zr2–O15 2.276 → 2.133", "O15–Hf1 2.122 → 2.028", "Hf2–O17 2.159 → 2.247", "O14–Hf1 2.153 → 2.234", "Zr1–O13 2.200 → 2.279"], "columns": "atom | place at x = 0, in Å from the defect's middle | move to x = 1, in Å | moments at x = 0 and 1, in μB | Bader charges likewise", "nearest_atoms": ["Ta1 | 1.33 -1.17 -0.02 | -0.01 0.01 0.00 | 0.00 0.00 | 3.12 3.11", "Y1 | -1.33 1.17 0.02 | -0.01 0.02 0.00 | 0.01 0.00 | 2.27 2.27", "O1 | 0.48 -2.79 -0.64 | 0.01 -0.01 0.01 | 0.00 0.00 | -1.32 -1.32", "O2 | 0.06 -0.27 1.25 | -0.01 0.00 0.01 | 0.00 0.00 | -1.35 -1.35", "O3 | 2.36 0.13 -1.23 | -0.03 0.02 0.01 | 0.00 0.00 | -1.35 -1.35", "O4 | 3.03 -2.15 -0.67 | -0.01 0.01 -0.01 | 0.00 0.00 | -1.35 -1.36", "O5 | 1.82 -2.19 1.72 | 0.00 0.01 0.00 | 0.00 0.00 | -1.34 -1.34", "O6 | -0.12 -0.29 -1.29 | -0.02 -0.03 0.01 | 0.00 0.00 | -1.37 -1.37", "O7 | -2.20 2.97 -0.78 | -0.06 -0.01 -0.03 | 0.01 0.00 | -1.38 -1.38", "O8 | 2.58 0.12 1.24 | 0.00 0.01 -0.01 | 0.00 0.00 | -1.37 -1.37", "O9 | -2.73 0.10 1.33 | -0.01 -0.01 0.01 | 0.00 0.00 | -1.38 -1.39", "O10 | -0.72 2.19 1.93 | -0.01 -0.01 0.03 | 0.00 0.00 | -1.37 -1.37", "O11 | -2.94 0.11 -1.30 | -0.01 -0.01 0.00 | 0.00 0.00 | -1.39 -1.39", "O12 | 0.69 2.25 -0.79 | -0.20 -0.01 -0.02 | 0.37 0.00 | -1.15 -1.38", "Zr1 | 1.03 1.16 -2.60 | -0.04 0.04 0.06 | 0.00 0.00 | 2.74 2.74", "Hf1 | 4.00 1.09 0.03 | -0.02 0.10 -0.02 | 0.00 0.00 | 2.78 2.78", "Hf2 | 1.31 3.99 0.05 | 0.02 -0.12 -0.06 | -0.01 0.00 | 2.77 2.77", "O13 | 2.59 0.17 -3.80 | 0.01 0.00 0.01 | 0.00 0.00 | -1.38 -1.39", "O14 | 5.22 -0.19 1.26 | 0.01 0.01 0.00 | 0.00 0.00 | -1.39 -1.39", "O15 | 2.96 2.77 -0.74 | 0.13 0.08 0.00 | 0.52 0.00 | -1.05 -1.38", "O16 | 5.62 2.21 -0.74 | 0.09 -0.02 0.01 | 0.04 0.00 | -1.37 -1.38", "O17 | 2.59 5.24 1.26 | 0.00 -0.01 0.00 | 0.00 0.00 | -1.39 -1.39", "Zr2 | 3.64 3.89 -2.61 | 0.00 -0.03 0.07 | 0.01 0.00 | 2.74 2.74"]}, "curves_in_HSE06": {"columns": "x | Q in u½Å | the cell's energy in eV above its own minimum, of Ta_Hf–Y_Hf(+1) | of Ta_Hf–Y_Hf(0). Brackets mark a point that the curve leaves out, as one charge's electrons are changing their state there or before it, and a dash one that wasn't obtained.", "points": ["-1.58 | -4.89 | 2.631 | (7.820)", "-1.20 | -3.70 | 1.423 | 5.616", "-0.81 | -2.51 | 0.619 | 3.746", "-0.42 | -1.30 | 0.158 | 2.263", "0.00 | 0.00 | 0.000 | 1.107", "0.25 | 0.77 | 0.050 | 0.619", "0.50 | 1.54 | 0.190 | 0.274", "0.75 | 2.32 | (0.394) | 0.068", "1.00 | 3.09 | (0.561) | 0.000", "1.36 | 4.19 | (0.695) | 0.140", "1.74 | 5.38 | – | 0.601", "2.13 | 6.58 | – | 1.404", "2.53 | 7.82 | – | 2.606"]}, "host_crystal": {"primitive_cell_Å": ["0.0000 5.0511 0.0000", "-0.0077 0.0000 5.0781", "5.2654 0.0000 -0.0080"], "supercell_matrix": [[-2, 1, -1], [1, -2, -1], [-1, -2, 1]], "nearest_image_Å": 12.5, "means_over_directions_in_r²SCAN": {"optical_permittivity": 4.88, "static_permittivity": 23.6, "mean_longitudinal_optical_phonon_meV": 83}, "masses_of_one_band_and_valley_in_HSE06": {"electron": {"density_of_states": 1.8, "harmonic_mean": 1.8}, "hole": {"density_of_states": 2.5, "harmonic_mean": 1.7}}}, "notes_on_the_results": {"notes_with_values_in_HSE06_unless_they_name_another_method": ["The search for starts, in HSE06 or r²SCAN, met a state well under its own lowest Ta_Hf–Y_Hf(+1), at this charge or another, in which the host had rearranged further or another defect had formed. That state wasn't taken as a start.", "This Ta_Hf–Y_Hf(0) lies 0.04 eV above the lowest that was found at that charge. The level between the two charges' lowest states is at 0.43 eV from the valence band's edge.", "In HISS the carrier changes its orbital on the defect between the minima. The curves keep to one orbital, so barriers beyond that change are less sure.", "In r²SCAN the level lies outside the gap, so one of the two charges would give up its carrier to a band.", "With no defect, this host traps two holes in HSE06 as an O–O bond, and this level is little deeper than that, if at all. "]}, "run_times": ["HSE06 relaxation and search for lower electronic states in our DFT code, 3 runs (144 atoms): 30 to 40 s each on one H100.", "HSE06 in our DFT code: both charges' relaxations, the points of both curves, and the searches for lower electronic states (144 atoms): 229 s on one H100.", "HSE06 relaxation of the perfect supercell, and band edges in the primitive cell, in our DFT code (144 atoms): 24 s on one H200.", "HSE06 electron–phonon couplings with the band edges in our DFT code (144 atoms): 104 s on one H100.", "DD-r²SCAN in our DFT code: both charges' relaxations, the points of both curves, and the searches for lower electronic states (144 atoms): 279 s on one H100.", "DD-r²SCAN relaxation of the perfect supercell, and band edges in the primitive cell, in our DFT code (144 atoms): 24 s on one H200.", "HISS in our DFT code: both charges' relaxations, the points of both curves, and the searches for lower electronic states (144 atoms): 407 s on one H100.", "HISS relaxation of the perfect supercell, and band edges in the primitive cell, in our DFT code (144 atoms): 34 s on one H200.", "r²SCAN in our DFT code: both charges' relaxations, the points of both curves, and the searches for lower electronic states (144 atoms): 943 s on 32 vCPUs (Intel Xeon 6975P-C).", "r²SCAN relaxation of the perfect supercell, and band edges in the primitive cell, in our DFT code (144 atoms): 17 s on 32 vCPUs (AMD EPYC)."]}